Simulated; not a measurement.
{"formula": "C10H16O", "space_group": "P2_1", "property": "electric field gradients and quadrupole couplings", "method": {"name": "r²SCAN+rVV10", "program": "dft", "known_error": "In our tests on 74 crystals, 83 quadrupole couplings of various elements lay typically 10% from the measured ones, and within 25% four times in five, though small ones can be far off."}, "notes": ["The gradients are for atoms at rest. Vzz is the tensor's principal value of largest size. A coupling is the size of eQVzz/h, for the isotope's tabulated quadrupole moment Q (Stone, IAEA, INDC(NDS)-0833, 2021). A site's number counts its element's sites in the structure's order.", "Our tests had no ²H. Where water or a CH₃, NH₃ or NH₄ group turns, a measured coupling is an average, and can be far smaller.", "The remaining notes are on the crystal's structure and ground state.", "In a crystal of molecules, the gap in r²SCAN+rVV10 was typically 35 to 45% narrower than by G₀W₀ in our tests."], "caution": "Some of these results are doubtful; see the notes after them.", "values": {"sites": {"C1": {"Vzz_1e21_V_per_m2": -0.45, "asymmetry": 0.99}, "C2": {"Vzz_1e21_V_per_m2": -0.76, "asymmetry": 0.43}, "C3": {"Vzz_1e21_V_per_m2": -0.161, "asymmetry": 0.84}, "C4": {"Vzz_1e21_V_per_m2": 0.91, "asymmetry": 0.09}, "C5": {"Vzz_1e21_V_per_m2": 0.78, "asymmetry": 0.67}, "C6": {"Vzz_1e21_V_per_m2": 5.67, "asymmetry": 0.15}, "C7": {"Vzz_1e21_V_per_m2": 0.62, "asymmetry": 0.34}, "C8": {"Vzz_1e21_V_per_m2": -0.85, "asymmetry": 0.87}, "C9": {"Vzz_1e21_V_per_m2": 0.49, "asymmetry": 0.32}, "C10": {"Vzz_1e21_V_per_m2": 0.98, "asymmetry": 0.62}, "H1": {"Vzz_1e21_V_per_m2": 2.78, "asymmetry": 0.01, "isotope": "2H", "quadrupole_coupling_size_MHz": 0.192, "highest_NQR_line_MHz": 0.145}, "H2": {"Vzz_1e21_V_per_m2": 2.8, "asymmetry": 0.02, "isotope": "2H", "quadrupole_coupling_size_MHz": 0.194, "highest_NQR_line_MHz": 0.146}, "H3": {"Vzz_1e21_V_per_m2": 2.74, "asymmetry": 0.02, "isotope": "2H", "quadrupole_coupling_size_MHz": 0.189, "highest_NQR_line_MHz": 0.143}, "H4": {"Vzz_1e21_V_per_m2": 2.79, "asymmetry": 0.01, "isotope": "2H", "quadrupole_coupling_size_MHz": 0.193, "highest_NQR_line_MHz": 0.145}, "H5": {"Vzz_1e21_V_per_m2": 2.8, "asymmetry": 0.03, "isotope": "2H", "quadrupole_coupling_size_MHz": 0.194, "highest_NQR_line_MHz": 0.147}, "H6": {"Vzz_1e21_V_per_m2": 2.81, "asymmetry": 0.03, "isotope": "2H", "quadrupole_coupling_size_MHz": 0.194, "highest_NQR_line_MHz": 0.147}, "H7": {"Vzz_1e21_V_per_m2": 2.75, "asymmetry": 0.02, "isotope": "2H", "quadrupole_coupling_size_MHz": 0.19, "highest_NQR_line_MHz": 0.144}, "H8": {"Vzz_1e21_V_per_m2": 2.81, "asymmetry": 0.03, "isotope": "2H", "quadrupole_coupling_size_MHz": 0.195, "highest_NQR_line_MHz": 0.147}, "H9": {"Vzz_1e21_V_per_m2": 2.78, "asymmetry": 0.01, "isotope": "2H", "quadrupole_coupling_size_MHz": 0.192, "highest_NQR_line_MHz": 0.144}, "H10": {"Vzz_1e21_V_per_m2": 2.81, "asymmetry": 0.03, "isotope": "2H", "quadrupole_coupling_size_MHz": 0.194, "highest_NQR_line_MHz": 0.147}, "H11": {"Vzz_1e21_V_per_m2": 2.74, "asymmetry": 0.03, "isotope": "2H", "quadrupole_coupling_size_MHz": 0.189, "highest_NQR_line_MHz": 0.143}, "H12": {"Vzz_1e21_V_per_m2": 2.77, "asymmetry": 0.01, "isotope": "2H", "quadrupole_coupling_size_MHz": 0.192, "highest_NQR_line_MHz": 0.144}, "H13": {"Vzz_1e21_V_per_m2": 2.73, "asymmetry": 0.03, "isotope": "2H", "quadrupole_coupling_size_MHz": 0.188, "highest_NQR_line_MHz": 0.143}, "H14": {"Vzz_1e21_V_per_m2": 2.77, "asymmetry": 0.01, "isotope": "2H", "quadrupole_coupling_size_MHz": 0.192, "highest_NQR_line_MHz": 0.144}, "H15": {"Vzz_1e21_V_per_m2": 2.81, "asymmetry": 0.03, "isotope": "2H", "quadrupole_coupling_size_MHz": 0.194, "highest_NQR_line_MHz": 0.147}, "H16": {"Vzz_1e21_V_per_m2": 2.77, "asymmetry": 0.01, "isotope": "2H", "quadrupole_coupling_size_MHz": 0.192, "highest_NQR_line_MHz": 0.144}, "O": {"Vzz_1e21_V_per_m2": -16.8, "asymmetry": 0.31, "Vzz_axis": "at 90° to its shortest bond (to C)", "isotope": "17O", "quadrupole_coupling_size_MHz": 10.4, "highest_NQR_line_MHz": 3.06}}}, "structure": {"cell": {"a": 5.905, "b": 10.03, "c": 6.99, "beta": 91.87}, "sites": [["C", "2a", 0.0085, 0, 0.1378], ["C", "2a", 0.034, 0.1191, 0.276], ["C", "2a", 0.091, 0.0486, 0.469], ["C", "2a", 0.1229, 0.4946, 0.4391], ["C", "2a", 0.2236, 0.1308, 0.6182], ["C", "2a", 0.2337, 0.9306, 0.4019], ["C", "2a", 0.2436, 0.9395, 0.1858], ["C", "2a", 0.2474, 0.1845, 0.1977], ["C", "2a", 0.3171, 0.8148, 0.0853], ["C", "2a", 0.4003, 0.0633, 0.1574], ["H", "2a", 0.0088, 0.5307, 1.0119], ["H", "2a", 0.0754, 0.4346, 0.3138], ["H", "2a", 0.111, 0.6859, 0.7158], ["H", "2a", 0.1303, 0.4321, 0.8312], ["H", "2a", 0.1182, 0.2127, 0.6681], ["H", "2a", 0.2259, 0.4318, 0.5352], ["H", "2a", 0.2276, 0.5781, 0.3941], ["H", "2a", 0.1989, 0.7328, 0.107], ["H", "2a", 0.2022, 0.2375, 0.0652], ["H", "2a", 0.2685, 0.0674, 0.7407], ["H", "2a", 0.3286, 0.8318, 0.9314], ["H", "2a", 0.329, 0.256, 0.2946], ["H", "2a", 0.3794, 0.173, 0.5645], ["H", "2a", 0.4606, 0.0621, 0.0113], ["H", "2a", 0.4834, 0.7826, 0.1409], ["H", "2a", 0.4501, 0.5601, 0.7468], ["O", "2a", 0.3239, 0.8474, 0.505]], "relaxed_in": "r²SCAN+rVV10", "starting_structure": "a measured one from the Crystallography Open Database"}, "ground_state": {"method": "r²SCAN+rVV10", "program": "dft", "energy_above_hull_meV_per_atom": 94, "magnetic_order": "none"}, "notes_on_the_results": {"notes": ["By Löwdin's projections, O's p orbital along the axis of Vzz holds 1.84 electrons, and the two across it 1.45 each on average. These counts move charge from anions to cations, so they compare only between sites with like neighbours, and to about 0.03 electron. In our tests such counts followed large changes of a gradient, but not always those of about 10%.", "Where the asymmetry is near 1, Vzz's sign and axis say little.", "The remaining notes are on the crystal's structure and ground state.", "Its volume ends 7% smaller than in the measured structure from which it began. The calculation leaves out thermal and zero-point expansion."]}, "run_times": {"this_property": ["r²SCAN+rVV10 single point with electric field gradients (54 atoms, 96 k-points): 16 s on 16 vCPUs (AMD EPYC).", "r²SCAN+rVV10 single point (54 atoms, 96 k-points): 27 s on 16 vCPUs (AMD EPYC).", "Together these used 11 vCPU-minutes."]}}